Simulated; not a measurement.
{"formula": "BaGa2Se4", "space_group": "I422", "property": "band gap under pressure", "method": {"name": "r²SCAN+rVV10, from cells of slightly less and more volume with the shape and atoms relaxed, at 0 K", "program": "dft", "known_error": "In our tests of r²SCAN on nine mostly stiff crystals without moments, the gap's dE/d ln V was on average 1.0 eV from the measured one and its dE/dP 7 meV per GPa, though a soft crystal's error per GPa can be many times that."}, "notes": ["The remaining notes are on the crystal's structure and ground state.", "The gap in r²SCAN+rVV10 is typically 20 to 30% too narrow, by our tests."], "caution": "Some of these results are doubtful; see the notes after them.", "structure": {"cell": {"a": 7.995, "c": 6.242}, "sites": [["Ba", "2a", 0, 0, 0], ["Ga", "4c", 0, 0.5, 0], ["Se", "8j", 0.1636, 0.6636, 0.25]], "relaxed_in": "r²SCAN+rVV10", "starting_structure": "a calculated one from the Open Quantum Materials Database"}, "values": {"gap_slope_with_pressure_meV_per_GPa": -28.1, "gap_slope_with_log_volume_eV": 0.92, "least_direct_gap_slope_with_log_volume_eV": 0.05, "hydrostatic_bulk_modulus_GPa": 32.6}, "ground_state": {"method": "r²SCAN+rVV10", "program": "dft", "energy_above_hull_meV_per_atom": 8, "band_gap_eV": 2.25, "magnetic_order": "none"}, "notes_on_the_results": {"notes": ["With 2% less and more volume (steps of 0.02 in ln V), and the shape and atoms relaxed, the pressure changes by +0.68 and −0.62 GPa, which is a bulk modulus of 32.6 GPa. Each 1% of volume changes a by 0.40% and c by 0.20%.", "The r²SCAN+rVV10 gap changes by −18 meV when squeezed and by +18 meV when stretched, so dE/d ln V is 0.92 eV and dE/dP is −28.1 meV per GPa.", "The least direct gap changes by 0 meV when squeezed and by +2 meV when stretched, so its dE/d ln V is 0.05 eV and its dE/dP is −1.4 meV per GPa. The two sides differ, so that slope is rough.", "A slope of under 1 eV in the volume is within the method's error, so even its sign is unsure.", "The remaining notes are on the crystal's structure and ground state.", "The crystal lies 8 meV per atom above another structure of this formula, one from the Materials Project in space group Cccm."]}, "run_times": {"this_property": ["r²SCAN+rVV10 relaxation in a fixed cell, 5 runs (7 atoms, 192 k-points): from 6 s (1 step) to 12 s (3 steps) on 16 vCPUs (AMD EPYC), summing to 43 s.", "r²SCAN+rVV10 single point with band energies, 3 runs (7 atoms, 45 k-points, bands at 25 k-points): 9 to 10 s each on 4 vCPUs (AMD EPYC), summing to 28 s.", "Together these used 13 vCPU-minutes."]}}